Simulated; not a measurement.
{"material": "amorphous Hf₇₉Y₂₁ oxynitride with 44% N", "family": "amorphous high-κ oxides", "design": {"base": "Hf", "second": "Y", "second_percent": 21, "third": null, "third_percent": 0, "fourth": null, "fourth_percent": 0, "nitrogen": 44}, "nominal_atomic_percent": {"Hf": 30.94, "N": 26.77, "O": 34.07, "Y": 8.22}, "method": "One cell of this glass, which learned potentials quenched from the melt and DFT then relaxed. One cell's values scatter about the glass's. Springs kept the hot anions from pairing. So fast a quench leaves more disorder than a real glass has, and the composition may really crystallise or unmix. VASP then calculated the cells in r²SCAN+rVV10 at one k-point, without spin. A cell counts as relaxed if no force is over 0.15 eV/Å. A learned potential proposes how the ions follow a strain or a field, and directions in which it slides are pinned. That can leave one cell's modulus a fifth too high. The moduli are Voigt's averages, an upper bound. Neighbours are counted within 1.32 times the cation's usual distance to its three nearest anions, and their means are over the cations. The mean bond length averages each kind of bond's median. The formation energy is from the elements' crystals and molecules, whose runs had their own cutoff and k-meshes, with no correction. The electrons' responses are plain r²SCAN's. The spectrum is of independent electrons on a finer mesh, with the empty bands raised by HSE06's shift. Tauc's line is fitted where α is 30,000 to 200,000 per cm, and no gap is given where it ends well below the cells' lowest transitions. The index is at 633 nm, from ε∞ in a finite field, with that spectrum's dispersion.", "check_against_measurements": {"summary": "Against measurements on dense films and bulk glasses of oxides and oxynitrides, this method's mean error, and its root-mean-square error in a change, were: density 1% low and 5% (45 cases); Young's modulus 18% low and 21% (29 cases); index 1% high and 3% (34 cases); dielectric constant κ 3% low and 37% (76 cases); Tauc gap 13% low and 23% (31 cases, and 1 with no value). Over amorphous materials of all sorts, they were 1% high and 2% for 50 bond lengths, and 1% high and 13% for 53 coordination numbers. No formation energy or thermal conductivity was compared.", "properties": {"density": {"bar": "met", "least_change_taken_as_resolved": "12%"}, "Young's modulus": {"bar": "missed, with an error in a change of 21% (23% among films), against a bar of 11% and 64% for predicting no change", "least_change_taken_as_resolved": "26%"}, "refractive index": {"bar": "missed, with an error in a change of 4.1% among films, against a bar of 3.5% and 19% for predicting no change", "least_change_taken_as_resolved": "7%"}, "dielectric constant κ": {"bar": "missed, with an error in a change of 37% (45% among films), against a bar of 15% and 90% for predicting no change", "least_change_taken_as_resolved": "57%"}, "Tauc gap": {"bar": "missed, with an error in a change of 23%, against a bar of 9% and 39% for predicting no change", "least_change_taken_as_resolved": "26%"}, "mean bond length": {"bar": "missed, with an error in a change of 2.7% among films, against a bar of 2% and 22% for predicting no change", "least_change_taken_as_resolved": "4%"}, "mean coordination number": {"bar": "missed, with an error in a change of 13% (15% among films), against a bar of 10% and 69% for predicting no change", "least_change_taken_as_resolved": "17%"}}}, "atoms_in_the_cell": {"Hf": 30, "N": 26, "O": 33, "Y": 8}, "density_g_per_cm3": 8.921, "youngs_modulus_gpa": 143.149, "mean_coordination": 5.868, "mean_bond_length_angstrom": 2.176, "formation_energy_ev_per_atom": -2.821, "static_dielectric_constant": 21.789, "refractive_index": 2.389, "tauc_gap_ev": 3.458, "bulk_modulus_gpa": 131.277, "shear_modulus_gpa": 54.295, "electronic_dielectric_constant": 5.38, "hse06_gap_between_levels_at_gamma_ev": 3.421, "failures": [], "structure_from_the_learned_potential": {"cubic_cell_side_angstrom": 10.91, "positions_angstrom": {"Hf": [[9.796, 1.205, 3.723], [4.623, 5.605, 6.722], [6.723, 10.355, 10.288], [1.02, 0.637, 9.683], [1.602, 7.659, 6.73], [6.772, 7.13, 5.123], [3.584, 9.665, 8.803], [4.219, 9.536, 1.406], [6.337, 3.29, 8.154], [1.924, 1.465, 2.341], [8.788, 5.472, 10.548], [1.332, 3.926, 0.641], [4.447, 4.294, 2.946], [6.631, 7.052, 1.573], [4.05, 2.049, 5.492], [9.021, 5.121, 7.164], [1.115, 3.966, 4.731], [10.344, 6.777, 5.004], [7.203, 9.907, 2.714], [9.196, 9.727, 5.64], [3.711, 2.094, 10.419], [1.29, 7.763, 10.752], [6.49, 10.64, 7.105], [5.132, 1.54, 2.175], [8.66, 2.339, 0.395], [9.803, 4.233, 2.58], [0.814, 9.617, 3.674], [9.882, 8.186, 8.855], [9.844, 7.26, 2.007], [1.168, 4.916, 8.145]], "N": [[5.196, 3.441, 6.402], [5.605, 9.622, 8.646], [6.597, 8.056, 3.422], [8.394, 5.769, 1.798], [8.226, 0.016, 4.116], [8.466, 5.87, 5.239], [0.177, 5.273, 6.229], [4.874, 0.275, 6.005], [3.711, 2.259, 3.509], [8.781, 6.45, 8.666], [10.114, 3.954, 0.519], [0.521, 9.535, 9.903], [1.527, 7.868, 4.734], [0.137, 0.264, 2.333], [0.94, 3.285, 2.67], [3.786, 3.497, 1.117], [2.692, 9.276, 7.044], [8.354, 9.346, 9.549], [10.413, 8.26, 6.775], [6.017, 8.908, 0.651], [1.599, 1.96, 0.248], [5.315, 10.612, 2.921], [0.037, 5.85, 3.255], [10.81, 10.874, 5.107], [10.207, 7.086, 10.88], [2.966, 0.659, 9.005]], "O": [[5.493, 1.177, 0.103], [7.88, 0.383, 0.958], [8.684, 2.517, 2.405], [0.341, 1.161, 7.911], [2.149, 5.99, 0.691], [4.843, 3.513, 9.41], [9.814, 8.469, 3.904], [3.199, 8.69, 10.608], [2.255, 4.111, 9.613], [6.672, 5.451, 7.367], [2.636, 5.678, 6.889], [0.825, 8.36, 1.834], [3.397, 0.494, 1.246], [6.16, 3.149, 2.992], [7.295, 8.777, 6.335], [7.853, 3.516, 9.867], [8.091, 3.299, 6.882], [2.415, 10.755, 4.153], [8.504, 8.679, 1.604], [10.303, 3.985, 8.407], [9.829, 1.183, 10.211], [2.837, 4.939, 4.072], [1.089, 6.834, 8.79], [10.004, 3.161, 4.539], [4.895, 7.45, 5.951], [2.068, 2.543, 5.889], [5.667, 5.391, 4.574], [8.53, 0.165, 6.933], [3.53, 8.416, 2.812], [4.91, 5.991, 1.788], [6.748, 6.161, 10.562], [6.81, 1.333, 8.449], [4.595, 6.407, 8.625]], "Y": [[9.783, 10.096, 0.535], [9.243, 1.847, 8.093], [4.108, 9.352, 4.793], [2.218, 6.705, 2.922], [4.232, 5.359, 10.565], [6.628, 7.405, 8.712], [7.143, 3.841, 4.885], [1.636, 0.325, 6.435]]}}, "structure_relaxed_by_dft": {"cubic_cell_side_angstrom": 10.9, "positions_angstrom": {"Hf": [[9.796, 1.209, 3.714], [4.626, 5.581, 6.726], [6.721, 10.385, 10.252], [1.016, 0.649, 9.686], [1.628, 7.631, 6.723], [6.751, 7.116, 5.104], [3.574, 9.651, 8.792], [4.211, 9.553, 1.396], [6.332, 3.257, 8.146], [1.926, 1.448, 2.354], [8.782, 5.475, 10.533], [1.329, 3.925, 0.666], [4.46, 4.309, 2.961], [6.641, 7.066, 1.565], [4.028, 2.031, 5.481], [8.995, 5.101, 7.17], [1.117, 3.98, 4.745], [10.331, 6.756, 5.017], [7.195, 9.915, 2.692], [9.183, 9.709, 5.626], [3.704, 2.106, 10.402], [1.296, 7.743, 10.738], [6.486, 10.622, 7.1], [5.149, 1.561, 2.156], [8.659, 2.348, 0.393], [9.787, 4.228, 2.598], [0.825, 9.594, 3.652], [9.876, 8.183, 8.831], [9.846, 7.251, 2.013], [1.17, 4.901, 8.158]], "N": [[5.202, 3.407, 6.374], [5.592, 9.603, 8.642], [6.574, 8.067, 3.423], [8.397, 5.761, 1.795], [8.229, 0.017, 4.093], [8.449, 5.853, 5.233], [0.176, 5.26, 6.242], [4.881, 0.267, 5.997], [3.718, 2.276, 3.498], [8.753, 6.461, 8.647], [10.101, 3.95, 0.529], [0.525, 9.532, 9.886], [1.544, 7.857, 4.729], [0.141, 0.247, 2.317], [0.929, 3.255, 2.689], [3.809, 3.51, 1.114], [2.691, 9.27, 7.024], [8.353, 9.364, 9.526], [10.418, 8.248, 6.754], [6.015, 8.926, 0.653], [1.603, 1.964, 0.264], [5.302, 10.618, 2.908], [0.053, 5.843, 3.257], [10.797, 10.862, 5.088], [10.194, 7.076, 10.863], [2.969, 0.657, 8.995]], "O": [[5.507, 1.208, 0.095], [7.878, 0.377, 0.967], [8.669, 2.512, 2.4], [0.341, 1.193, 7.911], [2.144, 5.985, 0.682], [4.831, 3.52, 9.374], [9.827, 8.465, 3.904], [3.192, 8.682, 10.6], [2.253, 4.09, 9.62], [6.652, 5.393, 7.421], [2.635, 5.64, 6.889], [0.823, 8.338, 1.819], [3.41, 0.524, 1.224], [6.162, 3.149, 3.003], [7.283, 8.76, 6.328], [7.842, 3.503, 9.847], [8.081, 3.272, 6.873], [2.408, 10.768, 4.15], [8.48, 8.643, 1.603], [10.272, 4.008, 8.43], [9.825, 1.178, 10.212], [2.837, 4.936, 4.074], [1.09, 6.829, 8.778], [9.971, 3.18, 4.539], [4.875, 7.424, 5.941], [2.05, 2.539, 5.882], [5.675, 5.371, 4.579], [8.507, 0.195, 6.875], [3.481, 8.457, 2.799], [4.9, 6.013, 1.812], [6.724, 6.164, 10.558], [6.818, 1.291, 8.48], [4.569, 6.426, 8.617]], "Y": [[9.772, 10.067, 0.525], [9.223, 1.822, 8.094], [4.102, 9.338, 4.792], [2.238, 6.701, 2.914], [4.257, 5.36, 10.567], [6.609, 7.413, 8.714], [7.162, 3.807, 4.875], [1.606, 0.319, 6.431]]}}, "run_times": ["melt and quench on the learned potential PET-MAD-S 1.6 (with VASP's single points, to correct its pressure), 6 runs (97 atoms): 5,313 to 9,872 s each on 4 vCPUs (AMD EPYC).", "r²SCAN+rVV10 relaxation in VASP, 6 runs (97 atoms): 397 to 1,224 s each on 16 vCPUs (AMD EPYC).", "r²SCAN response to a field in VASP, 4 runs (97 atoms): 1,871 to 2,499 s each on 16 vCPUs (AMD EPYC).", "r²SCAN+rVV10 force constants in VASP, 4 runs (97 atoms): 658 to 1,042 s each on 16 vCPUs (AMD EPYC).", "r²SCAN+rVV10 elastic constants in VASP, 5 runs (97 atoms): 1,061 to 3,365 s each on 16 vCPUs (AMD EPYC).", "HSE06 levels in VASP, 4 runs (97 atoms): 184 to 623 s each on 16 vCPUs (AMD EPYC, Intel Xeon).", "r²SCAN optical spectrum in VASP, 4 runs (97 atoms): 558 to 817 s each on 16 vCPUs (AMD EPYC, Intel Xeon).", "r²SCAN+rVV10 elastic constants in VASP, with no result: 1,203 s on 16 vCPUs (AMD EPYC)."]}